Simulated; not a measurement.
{"formula": "CsNpVO6", "space_group": "Imma", "property": "relaxed structure and formation energy", "method": {"name": "r²SCAN", "program": "dft", "known_error": "On compounds of Pa to Cm in our tests, with or without rVV10, it missed over 50 measured formation enthalpies by 0.07 to 0.08 eV per atom and 147 volumes by 2.2% on average."}, "notes": ["A learned potential took the relaxation's first steps, and DFT finished it. No distortion of lower symmetry was looked for, except any that an order of spins or orbitals brings, so the crystal may be unstable against one.", "The values with spin–orbit coupling rest on a further run, with no atom moved and the spins started along c. All the others leave it out. With Pa to Cm we haven't tested the coupling's effect on the formation energy against measurement, and it can differ much between functionals and between programs.", "The hull is built from a list of measured and predicted phases of these elements, in the same method. Most of those were relaxed by a learned potential and then loosely by DFT, which in a few left the potential's cell as it was.", "In our tests the cohesive energies of 22 transition metals missed by 0.4 eV per atom on average, and a compound carries its elements' errors in proportion.", "In our tests the cohesive energies of Th to Cm missed by up to 1 eV per atom.", "A label such as O1 counts that element's sites, in the structure's order.", "The formation energy is relative to bcc Cs, α-Np, bcc V and O₂ molecules.", "Our list of phases has no other structure of this formula, so none was compared.", "A partly filled 5f shell has several states in r²SCAN, and a calculation can end in one that is up to 0.1 eV per atom above the lowest, with another gap and another ranking of the magnetic orders.", "The moments on neptunium are the spins alone, without the orbital moment, which opposes the spin and is usually as large or larger. The real moments on neptunium, and their order, may be quite different, or they may vanish.", "Neptunium has no stable isotope, so this crystal is radioactive.", "Its gap is called direct or indirect in the zone of the magnetic cell, which is twice as large as the crystal's primitive cell and folds its bands. r²SCAN puts the filled 5f levels of neptunium too high and the empty ones too low, so the real gap may be much wider than r²SCAN's, as it was by 1.5 to 2 eV in our tests of three dioxides.", "With spin–orbit coupling a gap in r²SCAN is usually too narrow, so it needn't be nearer the real one than the gap without.", "r²SCAN can choose the wrong magnetic order, or give one to a crystal that really has none."], "caution": "Some of these results are doubtful; see the notes after them.", "values": {"formation_energy_eV_per_atom": -2.67, "energy_above_hull_meV_per_atom": 71, "cohesive_energy_eV_per_atom": 5.64, "band_gap_eV": 0.9, "gap_is_direct": true, "least_direct_gap_eV": 0.9, "density_g_per_cm3": 6.05, "volume_Å3_per_atom": 15.76, "magnetic_order": "antiferromagnetic", "kind_of_order_is_decided_in_this_method": true, "net_moment_μB_per_formula_unit": 0.0, "formation_energy_with_spin_orbit_eV_per_atom": -2.704, "band_gap_with_spin_orbit_eV": 0.78, "dimensions_of_bonding": 3, "is_polar": false, "nearest_neighbours_Å": {"V–O": 1.82, "Np–O": 2.03, "Cs–O": 3.2}, "neighbours": {"Cs": "12 O at 3.20 to 3.54 Å [6 more O at 3.97 to 3.98 Å]", "Np": "6 O (4 at 2.03 and 2 at 2.11 Å) [NpO₆ octahedron]", "V": "6 O (2 at 1.82 and 4 at 1.89 Å) [VO₆ octahedron]", "O1": "2 V at 1.82 Å (151° apart) and 1 Cs at 3.31 Å", "O2": "2 Np at 2.11 Å (133° apart) and 3 Cs (1 at 3.20 and 2 at 3.54 Å)", "O3": "1 V at 1.89 Å, 1 Np at 2.03 Å and 2 Cs at 3.28 and 3.52 Å"}, "shortest_distances_of_other_pairs_Å": {"V–V": 3.52, "Np–V": 3.69, "Np–Np": 3.86}, "lowest_mixture_of_other_formulas": [{"formula": "CsVO3", "space_group": "Pbcm", "share_of_atoms": 0.556, "formation_energy_eV_per_atom": -2.556, "structure_is_from": "the Materials Project"}, {"formula": "NpO3", "space_group": "I4/mcm", "share_of_atoms": 0.444, "formation_energy_eV_per_atom": -2.971, "structure_is_by_analogy": true}], "energy_above_that_mixture_meV_per_atom": 71}, "structure": {"cell": {"a": 7.05, "b": 7.725, "c": 10.42}, "sites": [["Cs", "4e", 0, 0.25, 0.6117], ["Np", "4a", 0, 0, 0], ["V", "4c", 0.25, 0.25, 0.25], ["O", "4e", 0, 0.25, 0.2944], ["O", "4e", 0, 0.25, 0.9189], ["O", "16j", 0.2018, 0.0759, 0.1272]], "relaxed_in": "r²SCAN", "before_relaxation": {"source": "a calculated one from the Alexandria database", "space_group": "Imma", "cell": {"a": 7.157, "b": 7.8, "c": 10.561}, "sites": [["Cs", "4e", 0, 0.25, 0.6134], ["Np", "4a", 0, 0, 0], ["V", "4c", 0.25, 0.25, 0.25], ["O", "4e", 0, 0.25, 0.2962], ["O", "4e", 0, 0.25, 0.9209], ["O", "16j", 0.1996, 0.0747, 0.1269]]}}, "notes_on_the_results": {"notes": ["Through its 6 O, Np shares corners with 2 Np (Np–O–Np 133°) and 4 V. Through its 6 O, V shares corners with 4 Np and 2 V (V–O–V 151°). That count leaves out Cs.", "Its band edges weren't searched for again with spin–orbit coupling, so its gap with that may be too wide."]}, "run_times": {"relaxation_and_ground_state": ["The learned potential PET-OMat, first guess at the structure, which DFT may not use (18 atoms): 11 s on 4 vCPUs (AMD EPYC).", "r²SCAN single point, 4 runs (18 atoms): from 7 s (4×4×4 k-mesh, light settings) to 1.7 min (45 k-points, spin-polarised) on 4 vCPUs, summing to 2.3 min.", "r²SCAN single point, 18 runs (spin-polarised): from 15 s (36 atoms, 32 k-points, light settings) to 2.8 min (72 atoms, 16 k-points, light settings) on 16 vCPUs, summing to 14 min.", "r²SCAN relaxation (18 atoms, 144 k-points, spin-polarised, 7 steps): 2.4 min on 16 vCPUs (Intel Xeon).", "r²SCAN single point with band energies, 4 runs (36 atoms, spin-polarised): from 19 s (72 k-points, bands at 10 k-points) to 5.4 min (72 k-points, bands at 73 k-points) on 16 vCPUs, summing to 7.4 min.", "r²SCAN+SOC single point with band energies (36 atoms, 24 k-points, bands at 12 k-points): 8.5 min on 16 vCPUs (Intel Xeon).", "Together these used 8.7 vCPU-hours."]}}